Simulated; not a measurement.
{"formula": "Ag2BeSiTe4", "space_group": "I-4", "property": "effective masses", "method": {"name": "r²SCAN+rVV10 without spin–orbit coupling or phonons, as the bare bands' conductivity masses, averaged over each edge's carriers at 300 K", "program": "The DFT code and BoltzTraP2 26.3.1", "known_error": "In our tests against HSE06 with spin–orbit coupling, r²SCAN's mean masses were 8% off for the electrons of 12 semiconductors and 13% off for the holes of nine, which were mostly too light."}, "notes": ["A carrier's mass is the harmonic mean over directions.", "The distance to the next band is the least at one k-point, among the states within 0.1 eV of the edge.", "Spin–orbit coupling on its heavy atoms can change the masses markedly.", "Coordinates of k are in the reciprocal axes of the conventional cell.", "The remaining notes are on the crystal's structure and ground state.", "r²SCAN+rVV10 puts Cu's and Ag's filled d levels too high, so such a compound's gap is typically 0.6 to 1.1 eV too narrow, and can close.", "With spin–orbit coupling a gap in r²SCAN+rVV10 is usually too narrow, so it needn't be nearer the real one than the gap without."], "values": {"electron_mass_mₑ": 0.34, "electron_masses_by_direction_mₑ": {"in the ab plane": 0.31, "along c": 0.39}, "electron_density_of_states_mass_mₑ": 0.57, "effective_density_of_conduction_states_at_300_K_per_cm3": 1.1e+19, "conduction_bottom_at": "zone-boundary point k = (0.5, 0.5, 0)", "distance_to_the_next_conduction_band_eV": 1.21, "hole_mass_mₑ": 0.44, "hole_masses_by_direction_mₑ": {"in the ab plane": 0.54, "along c": 0.31}, "hole_density_of_states_mass_mₑ": 0.44, "effective_density_of_valence_states_at_300_K_per_cm3": 7.2e+18, "valence_top_at": "Γ", "distance_to_the_next_valence_band_eV": 0.17}, "structure": {"cell": {"a": 6.233, "c": 11.372}, "sites": [["Ag", "2a", 0, 0, 0], ["Ag", "2c", 0, 0.5, 0.25], ["Be", "2b", 0, 0, 0.5], ["Si", "2d", 0, 0.5, 0.75], ["Te", "8g", 0.2118, 0.2455, 0.6205]], "relaxed_in": "r²SCAN+rVV10", "starting_structure": "a calculated one from the Alexandria database"}, "ground_state": {"method": "r²SCAN+rVV10", "program": "dft", "energy_above_hull_meV_per_atom": 4, "magnetic_order": "none"}, "run_times": {"this_property": ["r²SCAN+rVV10 single point with band energies (8 atoms, 4×4×4 k-mesh, bands at 39 k-points): 19 s on 4 vCPUs (AMD EPYC).", "r²SCAN+rVV10 single point with band energies, 5 runs (8 atoms, 4×4×4 k-mesh): from 18 s (bands at 266 k-points) to 44 s (bands at 265 k-points) on 16 vCPUs, summing to 2.7 min.", "BoltzTraP2, band interpolation and Boltzmann transport (8 atoms, 4 bands, 792 irreducible k-points): 28 s on 4 vCPUs (AMD EPYC).", "Together these used 46 vCPU-minutes."]}}